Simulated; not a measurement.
{"formula": "C18H15ClN4O2", "space_group": "P-1", "property": "electric field gradients and quadrupole couplings", "method": {"name": "r²SCAN+rVV10", "program": "dft", "known_error": "In our tests on 74 crystals, 83 quadrupole couplings of various elements lay typically 10% from the measured ones, and within 25% four times in five, though small ones can be far off."}, "notes": ["The gradients are for atoms at rest. Vzz is the tensor's principal value of largest size. A coupling is the size of eQVzz/h, for the isotope's tabulated quadrupole moment Q (Stone, IAEA, INDC(NDS)-0833, 2021). A site's number counts its element's sites in the structure's order.", "Our tests had no ²H, and no ¹⁴N in a molecule. Where water or a CH₃, NH₃ or NH₄ group turns, a measured coupling is an average, and can be far smaller."], "caution": "Some of these results are doubtful; see the notes after them.", "structure": {"cell": {"a": 7.535, "b": 7.727, "c": 13.82, "alpha": 79.3, "beta": 81.19, "gamma": 79.07}, "sites": [["C", "2i", 0.0185, 0.1719, 0.251], ["C", "2i", 0.0518, 0.3229, 0.1803], ["C", "2i", 0.0541, 0.5078, 0.8058], ["C", "2i", 0.1179, 0.8085, 0.6647], ["C", "2i", 0.1195, 0.1995, 0.866], ["C", "2i", 0.1258, 0.0073, 0.2353], ["C", "2i", 0.1876, 0.4898, 0.723], ["C", "2i", 0.1963, 0.2834, 0.4903], ["C", "2i", 0.2168, 0.6435, 0.6528], ["C", "2i", 0.2234, 0.4375, 0.4266], ["C", "2i", 0.2528, 0.1735, 0.7862], ["C", "2i", 0.2537, 0.0021, 0.1531], ["C", "2i", 0.2732, 0.1156, 0.4634], ["C", "2i", 0.2738, 0.1605, 0.0868], ["C", "2i", 0.2868, 0.3177, 0.7152], ["C", "2i", 0.3262, 0.4296, 0.3328], ["C", "2i", 0.382, 0.109, 0.3719], ["C", "2i", 0.4089, 0.2631, 0.3067], ["H", "2i", 0.074, 0.625, 0.0671], ["H", "2i", 0.0859, 0.0919, 0.9241], ["H", "2i", 0.1083, 0.8879, 0.2883], ["H", "2i", 0.1148, 0.2878, 0.5617], ["H", "2i", 0.1663, 0.5679, 0.4462], ["H", "2i", 0.3201, 0.6314, 0.5896], ["H", "2i", 0.3255, 0.0395, 0.7829], ["H", "2i", 0.3391, 0.8782, 0.1385], ["H", "2i", 0.3731, 0.1586, 0.0212], ["H", "2i", 0.3906, 0.3019, 0.6524], ["H", "2i", 0.4158, 0.5701, 0.207], ["H", "2i", 0.3976, 0.5176, 0.915], ["H", "2i", 0.4409, 0.9787, 0.3529], ["H", "2i", 0.4432, 0.6356, 0.0526], ["H", "2i", 0.4899, 0.2573, 0.2349], ["O", "2i", 0.3396, 0.5841, 0.2734], ["O", "2i", 0.4745, 0.4081, 0.8961], ["N", "2i", 0.0265, 0.3616, 0.8733], ["N", "2i", 0.1431, 0.9684, 0.6023], ["N", "2i", 0.1768, 0.3176, 0.0996], ["N", "2i", 0.2467, 0.9535, 0.5219], ["Cl", "2i", 0.2581, 0.7616, 0.9495]], "relaxed_in": "r²SCAN+rVV10", "starting_structure": "a measured one from the Crystallography Open Database"}, "values": {"sites": {"C1": {"Vzz_1e21_V_per_m2": 2.8, "asymmetry": 0.19}, "C2": {"Vzz_1e21_V_per_m2": 2.04, "asymmetry": 0.56}, "C3": {"Vzz_1e21_V_per_m2": -2.86, "asymmetry": 0.45}, "C4": {"Vzz_1e21_V_per_m2": 2.18, "asymmetry": 0.96}, "C5": {"Vzz_1e21_V_per_m2": -3.56, "asymmetry": 0.93}, "C6": {"Vzz_1e21_V_per_m2": 3.81, "asymmetry": 0.19}, "C7": {"Vzz_1e21_V_per_m2": 2.65, "asymmetry": 0.21}, "C8": {"Vzz_1e21_V_per_m2": 3.32, "asymmetry": 0.11}, "C9": {"Vzz_1e21_V_per_m2": 2.56, "asymmetry": 0.36}, "C10": {"Vzz_1e21_V_per_m2": 2.26, "asymmetry": 0.35}, "C11": {"Vzz_1e21_V_per_m2": 2.86, "asymmetry": 0.22}, "C12": {"Vzz_1e21_V_per_m2": 3.31, "asymmetry": 0.09}, "C13": {"Vzz_1e21_V_per_m2": -1.98, "asymmetry": 0.39}, "C14": {"Vzz_1e21_V_per_m2": 3.55, "asymmetry": 0.51}, "C15": {"Vzz_1e21_V_per_m2": 4.03, "asymmetry": 0.16}, "C16": {"Vzz_1e21_V_per_m2": -3.63, "asymmetry": 0.45}, "C17": {"Vzz_1e21_V_per_m2": 3.3, "asymmetry": 0.18}, "C18": {"Vzz_1e21_V_per_m2": 1.9, "asymmetry": 0.32}, "H1": {"Vzz_1e21_V_per_m2": 2.66, "asymmetry": 0.11, "isotope": "2H", "quadrupole_coupling_size_MHz": 0.184, "highest_NQR_line_MHz": 0.143}, "H2": {"Vzz_1e21_V_per_m2": 2.76, "asymmetry": 0.05, "isotope": "2H", "quadrupole_coupling_size_MHz": 0.19, "highest_NQR_line_MHz": 0.145}, "H3": {"Vzz_1e21_V_per_m2": 2.86, "asymmetry": 0.01, "isotope": "2H", "quadrupole_coupling_size_MHz": 0.198, "highest_NQR_line_MHz": 0.149}, "H4": {"Vzz_1e21_V_per_m2": 2.9, "asymmetry": 0.02, "isotope": "2H", "quadrupole_coupling_size_MHz": 0.2, "highest_NQR_line_MHz": 0.151}, "H5": {"Vzz_1e21_V_per_m2": 2.86, "asymmetry": 0.06, "isotope": "2H", "quadrupole_coupling_size_MHz": 0.198, "highest_NQR_line_MHz": 0.151}, "H6": {"Vzz_1e21_V_per_m2": 2.86, "asymmetry": 0.05, "isotope": "2H", "quadrupole_coupling_size_MHz": 0.198, "highest_NQR_line_MHz": 0.151}, "H7": {"Vzz_1e21_V_per_m2": 2.88, "asymmetry": 0.06, "isotope": "2H", "quadrupole_coupling_size_MHz": 0.199, "highest_NQR_line_MHz": 0.152}, "H8": {"Vzz_1e21_V_per_m2": 2.88, "asymmetry": 0.06, "isotope": "2H", "quadrupole_coupling_size_MHz": 0.199, "highest_NQR_line_MHz": 0.152}, "H9": {"Vzz_1e21_V_per_m2": 2.78, "asymmetry": 0.06, "isotope": "2H", "quadrupole_coupling_size_MHz": 0.192, "highest_NQR_line_MHz": 0.147}, "H10": {"Vzz_1e21_V_per_m2": 2.82, "asymmetry": 0.06, "isotope": "2H", "quadrupole_coupling_size_MHz": 0.195, "highest_NQR_line_MHz": 0.149}, "H11": {"Vzz_1e21_V_per_m2": 2.07, "asymmetry": 0.19, "isotope": "2H", "quadrupole_coupling_size_MHz": 0.143, "highest_NQR_line_MHz": 0.114}, "H12": {"Vzz_1e21_V_per_m2": 3.37, "asymmetry": 0.13, "isotope": "2H", "quadrupole_coupling_size_MHz": 0.233, "highest_NQR_line_MHz": 0.183}, "H13": {"Vzz_1e21_V_per_m2": 2.92, "asymmetry": 0.05, "isotope": "2H", "quadrupole_coupling_size_MHz": 0.202, "highest_NQR_line_MHz": 0.154}, "H14": {"Vzz_1e21_V_per_m2": 3.43, "asymmetry": 0.13, "isotope": "2H", "quadrupole_coupling_size_MHz": 0.237, "highest_NQR_line_MHz": 0.185}, "H15": {"Vzz_1e21_V_per_m2": 2.78, "asymmetry": 0.09, "isotope": "2H", "quadrupole_coupling_size_MHz": 0.192, "highest_NQR_line_MHz": 0.148}, "O1": {"Vzz_1e21_V_per_m2": 13.6, "asymmetry": 0.28, "isotope": "17O", "quadrupole_coupling_size_MHz": 8.42, "highest_NQR_line_MHz": 2.49}, "O2": {"Vzz_1e21_V_per_m2": -13.0, "asymmetry": 0.8, "isotope": "17O", "quadrupole_coupling_size_MHz": 8.05, "highest_NQR_line_MHz": 2.2}, "N1": {"Vzz_1e21_V_per_m2": 2.2, "asymmetry": 0.2, "isotope": "14N", "quadrupole_coupling_size_MHz": 1.09, "highest_NQR_line_MHz": 0.871}, "N2": {"Vzz_1e21_V_per_m2": -10.1, "asymmetry": 0.08, "isotope": "14N", "quadrupole_coupling_size_MHz": 4.98, "highest_NQR_line_MHz": 3.83}, "N3": {"Vzz_1e21_V_per_m2": -9.55, "asymmetry": 0.25, "isotope": "14N", "quadrupole_coupling_size_MHz": 4.72, "highest_NQR_line_MHz": 3.84}, "N4": {"Vzz_1e21_V_per_m2": -11.0, "asymmetry": 0.39, "isotope": "14N", "quadrupole_coupling_size_MHz": 5.46, "highest_NQR_line_MHz": 4.63}, "Cl": {"Vzz_1e21_V_per_m2": -1.52, "asymmetry": 0.97, "isotope": "35Cl", "quadrupole_coupling_size_MHz": 2.99, "highest_NQR_line_MHz": 1.72}}}, "ground_state": {"method": "r²SCAN+rVV10", "program": "dft", "energy_above_hull_meV_per_atom": 236, "magnetic_order": "none"}, "notes_on_the_results": {"notes": ["By Löwdin's projections, Cl's p orbital along the axis of Vzz holds 1.92 electrons, and the two across it 1.88 each on average. These counts move charge from anions to cations, so they compare only between sites with like neighbours, and to about 0.03 electron. In our tests an imbalance of under 0.2 electron followed the gradient poorly.", "Where the asymmetry is near 1, Vzz's sign and axis say little.", "The remaining notes are on the crystal's structure and ground state.", "In our tests on crystals of molecules, so narrow a gap in r²SCAN+rVV10 was typically 25 to 40% narrower than HSE06's, which may itself be too narrow."]}, "run_times": {"this_property": ["r²SCAN+rVV10 single point with electric field gradients (80 atoms, 60 k-points): 44 s on 16 vCPUs (Intel Xeon).", "r²SCAN+rVV10 single point (80 atoms, 60 k-points): 85 s on 16 vCPUs (Intel Xeon).", "Together these used 34 vCPU-minutes."]}}